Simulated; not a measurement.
{"formula": "CsIn5S8", "space_group": "C2/m", "property": "large polarons", "method": {"name": "r²SCAN, by Fröhlich's model and Feynman's solution of it, from the band masses, the Born charges and the vibrations at Γ", "program": "dft", "known_error": "In our tests on six simple semiconductors and halides, the electrons' coupling lay within 20% of the value that follows from measurements in five (listed by Devreese, arXiv:cond-mat/0004497) and was half of it in CuCl (whose measured phonon we took from memory), and holes, edges of d or f bands and compounds of Pb, Bi or Po weren't tested."}, "notes": ["Spin–orbit coupling is left out. Where an edge is made of the levels of In, other than s levels, it can change that carrier's mass severalfold, and the other values change with the mass.", "Masses are in electron masses, at the polar phonons' energy from each band edge, and α is the Fröhlich coupling. The model leaves out short-range forces, which can trap a carrier whatever its α.", "Here k is in the reciprocal vectors of the cell that is given.", "The remaining notes are on the crystal's structure and ground state.", "The gap in r²SCAN is typically 20 to 30% too narrow, by our tests."], "caution": "Some of these results are doubtful; see the notes after them.", "structure": {"cell": {"a": 19.189, "b": 3.889, "c": 9.392, "beta": 102.54}, "sites": [["Cs", "2a", 0, 0, 0], ["In", "2d", 0, 0.5, 0.5], ["In", "4i", 0.151, 0, 0.4343], ["In", "4i", 0.2097, 0, 0.84], ["S", "4i", 0.0819, 0, 0.6376], ["S", "4i", 0.2642, 0, 0.3472], ["S", "4i", 0.3331, 0, 0.0174], ["S", "4i", 0.4215, 0, 0.6942]], "relaxed_in": "r²SCAN", "starting_structure": "a calculated one from the Materials Project"}, "values": {"electron_frohlich_coupling": null, "electron_polaron_binding_meV": null, "electron_polaron_mass_m_e": null, "hole_frohlich_coupling": null, "hole_polaron_binding_meV": null, "hole_polaron_mass_m_e": null, "mean_longitudinal_polar_phonon_meV": null}, "ground_state": {"method": "r²SCAN", "program": "dft", "energy_above_hull_meV_per_atom": 1, "magnetic_order": "none"}, "notes_on_the_results": {"notes": ["A polar vibration is so soft that the coupling depends on small errors in the forces. The lowest polar one lies at 29 cm⁻¹, and its kinetic energy is 74% In and 22% S. Adding (2.5 meV)² to the square of each vibration's energy changes the coupling by more than our limit of 8%.", "ε∞ is 6.30 and ε₀ is 22.8, and 1/ε∞ − 1/ε₀, as a mean over directions, is 0.113. The longitudinal polar modes that screen most lie between 5 and 38 meV. One mean stands for them only roughly. Of all this, only ε∞ counts as a value.", "Electrons, at Γ: the conductivity mass is 0.20, and α uses ⟨√m⟩² = 0.20. Summed over the polar modes, α is 1.28, and with a mean phonon of 24 meV the length √(ħ/2mω) is 28.0 Å. The polaron is bound by 31.3 meV, and its mass is 0.25. None of these numbers for the electrons counts as a value, since they rest on that soft vibration.", "Holes, at a point near k = (0.94, 0.27, −0.02): the conductivity mass is 1.0, and α uses ⟨√m⟩² = 1.3. Summed over the polar modes, α is 3.18, and with a mean phonon of 24 meV the length √(ħ/2mω) is 11.1 Å. The polaron is bound by 81.3 meV, and its mass is 2.7. With the band's anisotropy, the coupling is taken to add to the polaron's mass as α = 4.02 would in a round band. By direction and band, the masses run from about 0.50 to 3.7 or more, so one mass stands for them only roughly. Another valley at a point near k = (0.01, 0.03, 0.13), 0.07 eV further from the gap, is left out. None of these numbers for the holes counts as a value, since they rest on that soft vibration."]}, "run_times": {"this_property": ["r²SCAN DFPT Γ-point phonons, permittivity and Born charges with their ground state (14 atoms, 60 k-points, further k-points of its own for the field's response): 1.9 min on 16 vCPUs (AMD EPYC).", "r²SCAN DFPT Γ-point phonons with their ground state (14 atoms, 192 k-points): 3.1 min on 16 vCPUs (Intel Xeon Platinum 8175M).", "r²SCAN single point with band energies, 2 runs (14 atoms, 24 k-points): 16 s (bands at 105 k-points) and 33 s (bands at 393 k-points) on 16 vCPUs (Intel Xeon).", "r²SCAN single point with band energies, 4 runs (14 atoms, 24 k-points): from 11 s (bands at 1 k-point) to 23 s (bands at 27 k-points) on 4 vCPUs (Intel Xeon), summing to 75 s.", "Together these used 98 vCPU-minutes."]}}